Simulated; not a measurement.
{"formula": "Ba3Bi2O6", "space_group": "P-1", "property": "Seebeck coefficient against doping and temperature", "of": {"carriers": "holes"}, "method": {"name": "Boltzmann equation at a constant relaxation time, on r²SCAN's bands with spin–orbit coupling", "program": "Our DFT code and BoltzTraP2 26.3.1", "known_error": "In our only tests with gaps over 1 eV in r²SCAN, on three oxides and TiCoSb, whose gaps reach 2.2 eV, it fell short of all 14 measured coefficients, typically by a third. Our checks add no k-points between the lines that a note describes, so a value can occasionally be off by several times what they show, above all where many bands cross near an edge, as in a supercell."}, "notes": ["Each mass is that of one parabolic band with as many holes and the same conductivity or Seebeck coefficient.", "The values without an axis are for grains of all orientations side by side. In so low a symmetry the axes are the conductivity's principal ones, which are found anew at each doping and temperature.", "While one sign of carrier conducts, the coefficient depends on how the relaxation time changes with energy, and not on its length. The second set of values has scattering in proportion to the density of states, which in doped crystals missed measurements by more, nearly always falling short, and sometimes had the wrong sign.", "The highest power factor is sought among the dopings of 10¹⁷ to 10²¹ per cm³ that give the coefficient the carriers' own sign, and leave the Fermi level within 0.5 eV of the gap.", "Doping only moves the Fermi level in the static crystal's bands, which is crude at 10²¹ per cm³. Phonon drag and polarons are left out, and whether the crystal can be so doped or so heated isn't calculated."], "caution": "Some of these results are doubtful; see the notes after them.", "values": {"net_doping_per_cm3": [1e+18, 1e+19, 1e+20, 1e+21], "seebeck_coefficient_microvolt_per_K": {"300 K": [666, 467, 270, 69], "600 K": [722, 524, 325, 129], "900 K": [756, 558, 359, 162]}, "seebeck_coefficient_with_scattering_by_density_of_states_microvolt_per_K": {"300 K": [622, 424, 228, 49], "600 K": [705, 507, 310, 126], "900 K": [752, 554, 356, 166]}, "seebeck_coefficient_by_axis_microvolt_per_K": {"best conducting": {"300 K": [673, 475, 277, 74], "600 K": [726, 528, 329, 132], "900 K": [758, 560, 361, null]}, "second": {"300 K": [641, 442, 244, 35], "600 K": [695, 496, 297, 101], "900 K": [738, 539, 342, 166]}, "third": {"300 K": [691, 493, 296, 102], "600 K": [750, 552, 353, 150], "900 K": [773, 575, 375, 154]}}, "conductivity_over_relaxation_time_1e18_per_ohm_m_s": {"300 K": [0.0045, 0.045, 0.43, 2.9], "600 K": [0.0026, 0.026, 0.25, 2.0], "900 K": [0.0019, 0.019, 0.18, 1.6]}, "conductivity_over_relaxation_time_by_axis_1e18_per_ohm_m_s": {"best conducting": {"300 K": [0.0079, 0.078, 0.76, 5.4], "600 K": [0.0047, 0.047, 0.46, 3.7], "900 K": [0.0035, 0.035, 0.35, null]}, "second": {"300 K": [0.004, 0.04, 0.37, 2.0], "600 K": [0.0019, 0.019, 0.18, 1.2], "900 K": [0.0012, 0.012, 0.12, 0.96]}, "third": {"300 K": [0.0015, 0.015, 0.15, 1.2], "600 K": [0.0011, 0.011, 0.11, 0.96], "900 K": [0.00091, 0.0091, 0.09, 0.78]}}, "fermi_level_below_the_valence_band_top_eV": {"300 K": [-0.15, -0.09, -0.03, 0.05], "600 K": [-0.35, -0.23, -0.11, 0.02], "900 K": [-0.57, -0.39, -0.21, -0.01]}, "conductivity_mass_in_electron_masses": {"300 K": [6.3, 6.3, 6.6, 9.9], "600 K": [11, 11, 11, 14], "900 K": [15, 15, 15, 18]}, "seebeck_mass_in_electron_masses": {"300 K": [3.8, 3.8, 3.7, 2.4], "600 K": [2.9, 2.9, 2.9, 2.5], "900 K": [2.5, 2.5, 2.5, 2.3]}, "highest_power_factor_over_relaxation_time_1e10_W_per_m_K2_s": {"300 K": 3.6, "600 K": 3.9, "900 K": 4.3}, "doping_at_that_power_factor_per_cm3": {"300 K": 3e+20, "600 K": 4e+20, "900 K": 7e+20}, "seebeck_coefficient_at_that_power_factor_microvolt_per_K": {"300 K": 190, "600 K": 196, "900 K": 195}, "gap_of_these_bands_eV": 3.32}, "structure": {"cell": {"a": 6.344, "b": 9.93, "c": 12.091, "alpha": 74.26, "beta": 89.59, "gamma": 71.58}, "sites": [["Ba", "1a", 0, 0, 0], ["Ba", "2i", 0.1159, 0.7279, 0.7838], ["Ba", "2i", 0.1799, 0.6026, 0.1997], ["Ba", "2i", 0.4065, 0.2095, 0.4254], ["Ba", "2i", 0.4925, 0.0343, 0.799], ["Bi", "2i", 0.0475, 0.8916, 0.3836], ["Bi", "2i", 0.2535, 0.5029, 0.5742], ["Bi", "2i", 0.3497, 0.3398, 0.989], ["O", "2i", 0.0278, 0.4212, 0.3456], ["O", "2i", 0.1181, 0.8757, 0.2193], ["O", "2i", 0.2229, 0.0391, 0.3699], ["O", "2i", 0.2579, 0.9453, 0.6676], ["O", "2i", 0.2758, 0.32, 0.1562], ["O", "2i", 0.2798, 0.1553, 0.9752], ["O", "2i", 0.3049, 0.7449, 0.9835], ["O", "2i", 0.3115, 0.279, 0.6396], ["O", "2i", 0.4449, 0.5557, 0.6853]], "relaxed_in": "r²SCAN", "starting_structure": "a guess, made by putting other elements into another crystal's structure, and relaxing or resizing it with learned potentials"}, "ground_state": {"method": "r²SCAN", "program": "our DFT code", "energy_above_hull_meV_per_atom": 0, "magnetic_order": "none"}, "notes_on_the_results": {"notes": ["The holes are so heavy that they may hop rather than move in bands, which the calculation assumes.", "The bands have a gap of 3.32 eV, against a gap of 3.39 eV without spin–orbit coupling.", "Within 0.3 eV of their top, the valence bands have maxima at the zone-boundary point k = (0.5, 0, −0.5) (one valley), at the zone-boundary point k = (0.5, 0.5, 0.5) (one valley, 0.12 eV lower) and at the zone-boundary point k = (0, 0.5, 0.5) (one valley, 0.27 eV lower). Here k is in the reciprocal axes of the conventional cell. Valleys with a barrier of under 15 meV between them count as one. Where two bands cross, the interpolation can make the crossing look like a valley.", "The sums count the calculated bands' states within 1.2 eV of the band edges, with BoltzTraP2's limit on the Fermi function's argument (fd._FD_XMAX) set to 60. For the second set, our script finds the mean squared velocity at each energy in bins of 0.005 meV, on up to eight randomly shifted k-meshes.", "BoltzTraP2 interpolated the bands from 261 k-points that symmetry leaves distinct, and misses further points near the edges by about 2 meV. The crystal's lattice planes lie up to 11.6 Å apart, so each k-point near a band edge was put on a line of 12 across the zone, at right angles to those planes. As a check, the sums were repeated with lines of half as many, and with a Fourier series that is smoother from one line to the next, each time with other random shifts. That changes the given tables of Seebeck coefficients and conductivities by 5% or less, with a coefficient's size taken as at least 86 μV/K and at most 500. Any that it changes by over 5%, or doesn't give, is null, as is an axis's coefficient wherever its conductivity is. So is any mass or power factor that rests on one, or itself changes by over 10%, or whose best doping isn't settled.", "The remaining notes are on the crystal's structure and ground state.", "An estimate puts this formula's other structure higher. It rests on a stored DFT result in VASP's r²SCAN, shifted by a fit to the scale of our DFT code's r²SCAN. Only the shift depends on a structure that a learned potential relaxed.", "Without spin–orbit coupling, a wide gap in r²SCAN of an oxide of Bi is typically within about 10% of the measured edge of absorption."]}, "run_times": {"this_property": ["Our DFT code, r²SCAN+SOC single point with band energies, 2 runs (33 atoms, 18 k-points): 91 s (bands at 96 k-points) and 1.9 min (bands at 37 k-points) on 16 vCPUs.", "Our DFT code, r²SCAN+SOC single point with band energies, 2 runs (33 atoms, 18 k-points, bands at 87 k-points): 2.4 to 4.6 min each on 16 vCPUs (Intel Xeon).", "BoltzTraP2, band interpolation and Boltzmann transport, 3 runs (33 atoms, 34 bands): from 16 s (132 irreducible k-points) to 21 s (261 irreducible k-points) on 4 vCPUs (Intel Xeon), summing to 56 s.", "BoltzTraP2, band interpolation and search for valleys (33 atoms, 34 bands, 93 irreducible k-points): 2 s on 4 vCPUs (AMD EPYC).", "Together these used 2.8 vCPU-hours."]}}